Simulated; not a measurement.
{"formula": "ZnF2", "space_group": "P4_2/mnm", "property": "the optical frequencies, with the atoms that move in each", "method": {"name": "lattice dynamics at Γ, starting from the crystal as relaxed in OFR2", "program": "VASP 6.6.1", "run_in": "OFR2", "as_run": ["VASP calculated the vibrations at Γ from displacements in OFR2, for the relaxed crystal."], "in_general": "The harmonic frequencies at the zone centre of the primitive cell are calculated in the ground state's own method and magnetic order, for a metal or an insulator. They leave out the longitudinal shift, anharmonicity and the rest of the zone, so they can't show that a crystal is stable. Against 15 or more crystals' measurements, r²SCAN's and HSE06's highest frequency was typically 2 or 3% off, more if soft. Our DFT code gives the force constants, or VASP the forces on displaced atoms, from which our own scripts take them. The scripts impose the crystal's symmetry and the acoustic sum rule, and find the modes."}, "notes": ["VASP calculated the vibrations at Γ from displacements in OFR2, for the relaxed crystal."], "structure": {"cell": {"a": 4.697, "c": 3.124}, "sites": [["Zn", "2a", 0, 0, 0], ["F", "4f", 0.3034, 0.3034, 0]], "relaxed_in": "OFR2", "starting_structure": "a measured one from the Crystallography Open Database"}, "values": {"lowest_optical_vibration_at_Γ_in_cm⁻¹": 50, "highest_vibration_at_Γ_without_the_longitudinal_shift_in_cm⁻¹": 514}, "notes_on_the_results": {"notes": ["Optical vibrations at Γ in cm⁻¹, each with the element that has the largest share of its kinetic energy: 50 (100% F), 114 (83% Zn), 158 (×2, 74% F), 238 (100% F), 243 (×2, 100% F), 243 (×2, 99% Zn), 297 (63% F), 338 (100% F), 359 (83% F), 387 (×2, 88% F), 514 (100% F). In a polar crystal these are the transverse frequencies.", "Each element's frequency in cm⁻¹, if one of its atoms moved in every primitive cell, all in step, with the other atoms held, as a root mean square over sites and directions: Zn 196 and F 292. That leaves out the forces between an atom and its own copies, the nearest 3.1 Å away, so an atom that moved alone could be far faster. The root mean square of all the frequencies at Γ, with the three acoustic ones as zero, is 264 cm⁻¹."]}, "run_times": {"this_calculation": ["VASP, OFR2 forces in one displaced cell for Γ phonons, 8 runs (6 atoms, 128 k-points): 27 to 60 s each on 16 vCPUs, summing to 5.8 min."]}}